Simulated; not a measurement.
{"formula": "Ba2InRuO6", "space_group": "P-3m1", "property": "surface energy and band edges", "of": {"face": "(0 1 -1 1)", "termination": "half a plane of In, with Ba at 0.33 Å beneath it as cut"}, "method": {"name": "r²SCAN on a slab", "program": "dft"}, "notes": ["The cut leaves half of one plane on each side, and a face that ends in a whole plane can have very different values.", "The cut breaks 24.4 Ba–O (2.82 to 3.12 Å) and 5.5 In–O (2.09 to 2.14 Å) bonds per nm², for the two new faces together.", "The slab is bare and stoichiometric. A learned potential (PET-OMat) chose its cut and starting positions, from which r²SCAN relaxed it, with its middle held.", "The remaining notes are on the crystal's structure and ground state.", "A real form can lie above another if it is made at high pressure or temperature. DFT can also misrank two forms, as r²SCAN puts rutile above anatase, and hcp Co above bcc.", "r²SCAN can choose the wrong magnetic order, or give one to a crystal that really has none."], "caution": "Some of these results are doubtful; see the notes after them.", "structure": {"cell": {"a": 5.862, "c": 14.509}, "sites": [["Ba", "2c", 0, 0, 0.2473], ["Ba", "2d", "1/3", "2/3", 0.0946], ["Ba", "2d", "1/3", "2/3", 0.4019], ["In", "1a", 0, 0, 0], ["In", "2d", "1/3", "2/3", 0.6514], ["Ru", "1b", 0, 0, 0.5], ["Ru", "2d", "1/3", "2/3", 0.8431], ["O", "6i", 0.1561, 0.8439, 0.5778], ["O", "6i", 0.1728, 0.8272, 0.9155], ["O", "6i", 0.513, 0.487, 0.2427]], "relaxed_in": "r²SCAN", "starting_structure": "a measured one from the Crystallography Open Database", "slab": {"atoms": 180, "thickness_A": 14.4, "surface_cell": {"a": 11.72, "b": 15.65, "gamma": 100.8}}}, "values": {"surface_energy_J_per_m2": null, "ionisation_energy_eV": null, "electron_affinity_eV": null}, "ground_state": {"method": "r²SCAN", "program": "dft", "energy_above_hull_meV_per_atom": 29, "magnetic_order": "antiferromagnetic"}, "notes_on_the_results": {"notes": ["The slab, or the cell that it's set against, may not have kept the crystal's state of spins and orbitals, since the slab has under a quarter of that cell's gap. So its figures are unreliable, and none is given as a value.", "The remaining notes are on the crystal's structure and ground state.", "The crystal lies 29 meV per atom above another structure of this formula, one from Alexandria in space group Fm-3m.", "Without a U, the gap in r²SCAN of a compound with moments on an open d shell can be several times too narrow.", "The ground state leaves out spin–orbit coupling, which is strong on Ru, and can change or remove the moments, and with them the order and any gap."], "on_the_method": {"known_error": "None applies, since it gives no value."}}, "run_times": {"this_property": ["The learned potential PET-OMat, first guess at the structure, which DFT may not use (60 atoms): 12 s on 4 vCPUs (AMD EPYC).", "The learned potential PET-OMat, screening and relaxations of candidate slabs, 5 runs: from 8 s (at most 96 atoms) to 23 min (at most 200 atoms, 10 faces) on 16 vCPUs (AMD EPYC), summing to 30 min.", "r²SCAN single point, 15 runs (spin-polarised): from 29 s (60 atoms, 16 k-points) to 23 min (300 atoms, 4 k-points, cell with vacuum) on 16 vCPUs (AMD EPYC), summing to 79 min.", "r²SCAN single point (180 atoms, 20 k-points, spin-polarised, cell with vacuum): 31 min on 32 vCPUs (Intel Xeon).", "r²SCAN single point, out of memory, 2 runs (300 atoms, 20 k-points, spin-polarised, cell with vacuum): 16 to 56 s each on 16 vCPUs (AMD EPYC).", "r²SCAN relaxation in a fixed cell, 5 runs (spin-polarised, cell with vacuum): from 2.0 min (60 atoms, 6 k-points, 9 steps) to 13 min (180 atoms, 8 k-points, 7 steps) on 16 vCPUs (AMD EPYC), summing to 37 min.", "r²SCAN relaxation in a fixed cell, 2 runs (12 k-points, spin-polarised, cell with vacuum): 31 min (180 atoms, 9 steps) and 66 min (300 atoms, 6 steps) on 32 vCPUs (Intel Xeon).", "r²SCAN single point with band energies, 3 runs (spin-polarised): from 15 s (60 atoms, 8 k-points, bands at 1 k-point) to 21 min (180 atoms, 10 k-points, bands at 18 k-points, cell with vacuum) on 16 vCPUs (AMD EPYC), summing to 31 min.", "HSE06 single point with band energies (60 atoms, 8 k-points, bands at 3 k-points, spin-polarised): 88 s on 32 vCPUs (AMD EPYC).", "HSE06 single point (60 atoms, 6 k-points, spin-polarised, cell with vacuum): 4.4 min on 16 vCPUs (AMD EPYC).", "HSE06 single point (120 atoms, 6 k-points, spin-polarised, cell with vacuum): 11 min on 32 vCPUs (AMD EPYC).", "Together these used 124 vCPU-hours.", "These runs were for 5 cuts of its faces together."]}}